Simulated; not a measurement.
{"formula": "Ce2O(CN2)2", "space_group": "C2/c", "property": "relaxed structure and formation energy", "method": {"name": "r²SCAN", "program": "dft", "known_error": "On compounds other than oxides and halides in our tests, it missed measured formation enthalpies by 0.06 eV per atom and volumes by 1.6% on average. Its competing phases and elements may have used any of our builds. Put on one zero, their energies agreed within 0.13 meV per atom in nine of ten, but about one magnetic run in fifty ended in another state."}, "notes": ["A learned potential took the relaxation's first steps, and DFT finished it. No distortion of lower symmetry was looked for, except any that an order of spins or orbitals brings, so the crystal may be unstable against one.", "The hull is built from a list of measured and predicted phases of these elements, in the same method. Most of those were relaxed by a learned potential and then loosely by DFT, which in a few left the potential's cell as it was.", "A label such as N1 counts that element's sites, in the structure's order.", "The formation energy is relative to fcc Ce, graphite, O₂ molecules and N₂ molecules.", "Our list of phases has no other structure of this formula, so none was compared.", "r²SCAN leaves the 4f electron of trivalent Ce at the Fermi level, which can make an insulator a metal. A partly filled 4f shell has several states in r²SCAN, and a calculation can end in one that is up to 0.1 eV per atom above the lowest.", "r²SCAN can choose the wrong magnetic order, or give one to a crystal that really has none.", "The moment on Ce is the spin alone, without the orbital moment, which opposes the spin and is usually larger."], "caution": "Some of these results are doubtful; see the notes after them.", "values": {"formation_energy_eV_per_atom": -1.417, "energy_above_hull_meV_per_atom": 7, "cohesive_energy_eV_per_atom": 6.44, "band_gap_eV": 0.82, "gap_is_direct": true, "least_direct_gap_eV": 0.82, "density_g_per_cm3": 5.15, "volume_Å3_per_atom": 13.49, "magnetic_order": "ferromagnetic", "kind_of_order_is_decided_in_this_method": false, "net_moment_μB_per_formula_unit": 2.0, "dimensions_of_bonding": 3, "is_polar": false, "nearest_neighbours_Å": {"C–N": 1.22, "Ce–O": 2.37}, "neighbours": {"Ce": "2 O at 2.37 and 2.44 Å and 6 N at 2.56 to 2.78 Å", "C": "2 N at 1.22 and 1.23 Å (176° apart)", "O": "4 Ce (2 at 2.37 and 2 at 2.44 Å)", "N1": "1 C at 1.23 Å and 3 Ce (1 at 2.56, 1 at 2.62 and 1 at 2.75 Å)", "N2": "1 C at 1.22 Å and 3 Ce (1 at 2.63, 1 at 2.73 and 1 at 2.78 Å)"}, "shortest_distances_of_other_pairs_Å": {"Ce–C": 3.09, "Ce–Ce": 3.72}, "lowest_mixture_of_other_formulas": [{"formula": "Ce2(CN2)3", "space_group": "C2/m", "share_of_atoms": 0.611, "formation_energy_eV_per_atom": -0.881, "structure_is_from": "the Materials Project"}, {"formula": "Ce2O2(CN2)", "space_group": "P-3m1", "share_of_atoms": 0.389, "formation_energy_eV_per_atom": -2.277, "structure_is_from": "the Materials Project"}], "energy_above_that_mixture_meV_per_atom": 7}, "structure": {"cell": {"a": 13.441, "b": 6.169, "c": 6.06, "beta": 104.9}, "sites": [["Ce", "8f", 0.1004, 0.2144, 0.0747], ["C", "8f", 0.1529, 0.274, 0.6106], ["O", "4e", 0, 0.97, 0.25], ["N", "8f", 0.0925, 0.3835, 0.4662], ["N", "8f", 0.2086, 0.1572, 0.754]], "relaxed_in": "r²SCAN", "before_relaxation": {"source": "a guess, made by putting other elements into another crystal's structure, and relaxing or resizing it with learned potentials", "space_group": "C2/c", "cell": {"a": 13.379, "b": 6.189, "c": 6.052, "beta": 104.72}, "sites": [["Ce", "8f", 0.1006, 0.2143, 0.0753], ["C", "8f", 0.1534, 0.2756, 0.6106], ["O", "4e", 0, 0.9752, 0.25], ["N", "8f", 0.0931, 0.3852, 0.4654], ["N", "8f", 0.209, 0.1587, 0.7547]]}}, "notes_on_the_results": {"notes": ["The lowest orders that were compared lie within 1 meV per magnetic atom of each other, so in this method the crystal would order only below about 10 K, if at all, unless other pairs of spins couple more strongly.", "Through its 2 O and 6 N, Ce shares a face with 1 Ce, edges with 5 Ce, and corners with 5 Ce. That count leaves out C.", "The relaxed crystal is itself among the listed phases, one built by analogy with a form of La₂C₂ON₄.", "The magnetic order is undecided, since the lowest states are too close to rank with confidence.", "The gap depends on the order: in r²SCAN and on the same k-points, another state, with a net moment of 1.0 μB per formula unit, has a gap that is 0.06 eV wider.", "The band gap is direct, at Γ. Both edges of the gap belong to the majority spin.", "Beside the open 4f shell of trivalent Ce, the gap in r²SCAN usually opens at the 4f levels, and one of this size was typically a third of HSE06's in our tests."]}, "run_times": {"relaxation_and_ground_state": ["The learned potential PET-MAD, first guess at the structure, which DFT may not use (18 atoms): 16 s on 4 vCPUs (AMD EPYC).", "r²SCAN single point, 4 runs (18 atoms, 48 k-points, spin-polarised): from 3.0 min (light settings) to 9.2 min on 4 vCPUs (Intel Xeon), summing to 20 min.", "r²SCAN single point, 6 runs (spin-polarised): from 47 s (36 atoms, 24 k-points, light settings) to 7.2 min (18 atoms, 192 k-points) on 16 vCPUs, summing to 18 min.", "r²SCAN relaxation, with its SCF unconverged (18 atoms, 75 k-points, spin-polarised): 1.7 min on 16 vCPUs (Intel Xeon).", "r²SCAN relaxation (18 atoms, 75 k-points, spin-polarised, 8 steps): 9.2 min on 16 vCPUs (Intel Xeon).", "r²SCAN single point, with its SCF unconverged (18 atoms, 192 k-points, spin-polarised): 3.7 min on 16 vCPUs (Intel Xeon).", "r²SCAN single point (18 atoms, 48 k-points, light settings): 20 s on 4 vCPUs (Intel Xeon).", "r²SCAN single point, 5 runs (spin-polarised): from 16 s (18 atoms, 48 k-points, light settings) to 79 s (18 atoms, 144 k-points) on 16 vCPUs, summing to 2.8 min.", "r²SCAN single point with band energies, 2 runs (18 atoms, 144 k-points, spin-polarised): 3.2 min (bands at 5 k-points) and 4.4 min (bands at 141 k-points) on 16 vCPUs (Intel Xeon).", "Together these used 13 vCPU-hours."]}}